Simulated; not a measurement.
{"formula": "La3RhIr", "space_group": "C2/m", "property": "plasma frequency and Fermi velocity", "method": {"name": "r²SCAN", "program": "The DFT code and BoltzTraP2 26.3.1", "known_error": "In our tests on 28 metals, its plasma frequencies missed the measured ones by 13% in the median and were mostly too high, most of all in the magnets Fe and FeSn, at 1.7 and 2.6 times the measured."}, "notes": ["BoltzTraP2 interpolated the bands from 1564 irreducible k-points. The sums over the Fermi surface are at 300 K, without spin–orbit coupling. The plasma frequency is Drude's, unscreened. All electrons are taken to have one mean free path λ, which isn't calculated. Correlations that make electrons heavier are left out."], "values": {"plasma_frequency_eV": 2.48, "rms_fermi_velocity_1e5_m_per_s": 3.4, "resistivity_times_mean_free_path_1e-16_ohm_m2": 28.9, "lowest_plasma_frequency_eV": 2.11, "highest_plasma_frequency_eV": 2.78, "resistivity_times_mean_free_path_along_best_axis_1e-16_ohm_m2": 23.7, "resistivity_times_mean_free_path_along_worst_axis_1e-16_ohm_m2": 38.9}, "structure": {"cell": {"a": 14.938, "b": 4.294, "c": 9.748, "beta": 106.36}, "sites": [["La", "4i", 0.0337, 0, 0.3004], ["La", "4i", 0.3035, 0, 0.3673], ["La", "4i", 0.3557, 0, 0.9924], ["Rh", "4i", 0.338, 0, 0.6856], ["Ir", "4i", 0.1628, 0, 0.8148]], "relaxed_in": "r²SCAN", "starting_structure": "a calculated one from the Alexandria database"}, "ground_state": {"method": "r²SCAN", "program": "dft", "energy_above_hull_meV_per_atom": 21, "magnetic_order": "none"}, "notes_on_the_results": {"notes": ["The plasma frequency is 2.78 eV along b, 2.51 at 3° from a and 2.11 at 3° from the normal to the ab plane, with a root mean square of 2.48. On their own k-mesh, these sums have 0.61 states per eV and atom at the Fermi level.", "The resistivity times λ is 23.7 × 10⁻¹⁶ Ω m² along b, 27.8 at 11° from a and 38.9 at 11° from the normal to the ab plane, with a harmonic mean of 28.9."]}, "run_times": {"this_property": ["r²SCAN single point with band energies, 8 runs (10 atoms, 144 k-points): from 15 s (bands at 82 k-points) to 52 s (bands at 782 k-points) on 16 vCPUs (AMD EPYC), summing to 4.5 min.", "BoltzTraP2, band interpolation and Boltzmann transport, 4 runs (10 atoms): from 3 s (5 bands, 82 irreducible k-points) to 15 s (6 bands, 1,564 irreducible k-points) on 4 vCPUs (AMD EPYC), summing to 25 s.", "Together these used 73 vCPU-minutes."]}}